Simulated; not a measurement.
{"formula": "Cu2B2SeS3", "space_group": "C2", "property": "point defect", "of": {"defect": "Cu vacancy"}, "method": {"name": "r²SCAN supercell at one k-point, searched from several starting structures in PBEsol, corrected for its size, and set against HSE06's band edges", "program": "VASP 6.6.1, with our DFT code for the band edges and the permittivity, and pydefect 0.10.1 for the correction", "known_error": "This sort of defect wasn't checked systematically, but donors' levels deeper than 0.1 eV were 0.4 eV from measured ones on average, and anion vacancies' 0.6 eV; formation energies were 0.5 eV off for Schottky and Frenkel pairs, nearly all in halides, and a like calculation of neutral oxygen vacancies was 0.8 eV off."}, "notes": ["Charges from +1 to −1 were calculated, in a supercell of 64 atoms whose images lie 10.2 Å apart. There, at one mean-value k-point, away from Γ, VASP relaxed six defect structures with PBEsol, and then, with r²SCAN, the best at each charge that the defect held. A relaxation stops, often at its first step in the second functional, once it is predicted to gain under 4 meV more in the first or 8 meV in the second, and that gain is counted. One that runs out of steps may have up to 50 meV left. The size correction (after Kumagai and Oba) uses a static permittivity of 9.2 to 9.5 by axis.", "The remaining notes are on the crystal's structure and ground state.", "r²SCAN puts Cu's and Ag's filled d levels too high, so such a compound's gap is typically 0.6 to 1.1 eV too narrow, and can close."], "caution": "Some of these results are doubtful; see the notes after them.", "structure": {"cell": {"a": 10.436, "b": 5.014, "c": 5.116, "beta": 118.37}, "sites": [["Cu", "4c", 0.1335, 0, 0.8728], ["B", "4c", 0.1283, 0.5226, 0.3879], ["Se", "2a", 0, 0.3104, 0], ["S", "2b", 0, 0.7168, 0.5], ["S", "4c", 0.2499, 0.7674, 0.3059]], "relaxed_in": "r²SCAN", "starting_structure": "a calculated one from the Open Quantum Materials Database"}, "values": {"host_band_gap_eV": 2.57, "stable_charges": [0, -1], "transition_levels": [{"charges": "0/-1", "above_valence_band_eV": 0.09, "below_conduction_band_eV": 2.48, "kind": "shallow acceptor"}], "formation_energy_with_fermi_level_at_valence_band_top_eV": {"0": 0.71, "-1": 0.8}, "formation_energy_with_fermi_level_in_mid_gap_eV": -0.49, "growth_for_these_energies": {"favours_the_defect": "most", "chemical_potentials_from_elements_at_0_K_eV": {"Cu": -0.24}, "in_equilibrium_with": ["the phases into which the crystal would decompose, in its place", "solid BS from our own calculations", "solid CuBS₂ from the Materials Project", "solid B₂S₃ from our own calculations"]}, "opposite_growth": {"chemical_potentials_from_elements_at_0_K_eV": {"Cu": -0.17}, "in_equilibrium_with": ["the phases into which the crystal would decompose, in its place", "solid BS from our own calculations", "solid CuBS₂ from the Materials Project", "solid CuB₄S₂ from our own calculations"], "adds_to_formation_energy_eV": 0.08}}, "ground_state": {"method": "r²SCAN", "program": "our DFT code", "energy_above_hull_meV_per_atom": 21, "magnetic_order": "none"}, "notes_on_the_results": {"notes": ["Aligned by the mean electrostatic potential, HSE06's valence-band top lies 0.67 eV below r²SCAN's, and its conduction-band bottom 0.08 eV above r²SCAN's, whose gap is 1.82 eV with the supercell's settings. Unless it is said below, a deep level stays put while those edges move, so its depth changes by that edge's shift.", "The level (0/−1) is shallow: no deeper state of its hole was found by a search that began in PBEsol, and a hydrogen-like model with a calculated band mass of 0.57 free-electron masses binds it by roughly 0.089 eV.", "At a charge of −1, its 3 nearest S (at first 2.25 to 2.28 Å away) move about 0.05 Å inwards, and its nearest Se (at first 2.38 Å away) moves about 0.15 Å inwards.", "These energies put the crystal 21 meV per atom above its competing phases of other formulas, which is within the functional's error, so it is taken as level with them, which narrows the chemical potentials' range or fixes them.", "With the Fermi level less than 1.77 eV below the conduction-band bottom its energy is below zero, so it would form until it had pushed the Fermi level back.", "HSE06 often makes so wide a gap too narrow, by a few tenths of an eV or, in the widest, by over 2 eV, so levels may lie further from one edge or both than is given, and one just inside the true gap may be missed. The edges' error also passes into the formation energies of charged states, and of those with a shallow or localised carrier."]}, "run_times": {"this_property": ["Our DFT code, r²SCAN single point (8 atoms, 75 k-points): 9 s on 4 vCPUs (AMD EPYC).", "Our DFT code, HSE06 single point with band energies (8 atoms, 75 k-points, bands at 3 k-points): 45 s on 16 vCPUs (AMD EPYC).", "Our DFT code, r²SCAN single point with band energies (8 atoms, 180 k-points, bands at 4 k-points): 15 s on 4 vCPUs (AMD EPYC).", "Our DFT code, r²SCAN DFPT Γ-point phonons, permittivity and Born charges with their ground state (8 atoms, 128 k-points, further k-points of its own for the field's response): 28 s on 16 vCPUs (AMD EPYC).", "pydefect, finite-size charge corrections, 5 runs: 3 s each on 4 vCPUs (AMD EPYC), summing to 15 s.", "Its runs, timed or not, include those on the perfect crystal, and any on an element, but not those behind its hull of competing phases."]}}